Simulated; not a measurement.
{"formula": "Sr2Ir3PtSn4", "space_group": "P-4m2", "property": "Mössbauer parameters", "of": {"nucleus": "193Ir"}, "method": {"name": "r²SCAN", "program": "dft", "known_error": "These runs use the DFT code's usual PAW data, as the ground state did."}, "notes": ["The hyperfine field rests on the calculated magnetic order, leaves out its orbital and dipolar parts, which can be as large, and isn't given as a value. It has hardly been tested at this nucleus, and may be several times off.", "Spin–orbit coupling is left out, which can move the gradients at and beside Ir, Pt and Sn. In our tests it moved some heavy elements' by next to nothing, and Bi's in Bi₂Se₃ by over half.", "The gradients are those of the magnetic state, whose order, uneven filling of the orbitals or slight distortion can give a site a gradient or an asymmetry that the structure's symmetry forbids.", "The line was fitted to shifts from −2.26 to +0.26 mm/s, so one outside that range may be further off."], "caution": "The crystal's structure or ground state is in some doubt; see the notes after the results.", "structure": {"cell": {"a": 4.547, "c": 10.878}, "sites": [["Sr", "2g", 0, 0.5, 0.2465], ["Ir", "1a", 0, 0, 0], ["Ir", "2g", 0, 0.5, 0.6293], ["Pt", "1b", 0.5, 0.5, 0], ["Sn", "1c", 0.5, 0.5, 0.5], ["Sn", "1d", 0, 0, 0.5], ["Sn", "2g", 0, 0.5, 0.8709]], "relaxed_in": "r²SCAN", "starting_structure": "a calculated one from the Alexandria database"}, "values": {"sites": {"Ir1": {"isomer_shift_mm_per_s": -0.55, "quadrupole_splitting_mm_per_s": -0.33, "Vzz_1e21_V_per_m2": -2.16, "asymmetry": 0, "Vzz_axis": "along c", "contact_hyperfine_field_T": null}, "Ir2": {"isomer_shift_mm_per_s": 0.34, "quadrupole_splitting_mm_per_s": -1.21, "Vzz_1e21_V_per_m2": -7.86, "asymmetry": 0.06, "Vzz_axis": "along c (towards a neighbouring Sn)", "contact_hyperfine_field_T": null}}, "mean_isomer_shift_mm_per_s": 0.04}, "ground_state": {"method": "r²SCAN", "program": "dft", "energy_above_hull_meV_per_atom": 30, "magnetic_order": "antiferromagnetic", "kind_of_order_is_decided_in_this_method": false}, "notes_on_the_results": {"notes": ["The parameters are for atoms at rest. Velocities are for the γ ray of 73 keV. The splitting has the sign of eQVzz, for the ground level's tabulated quadrupole moment Q of +751 mb (Stone, IAEA, INDC(NDS)-0833, 2021). A site's number counts its element's sites in the structure's order.", "At Ir1 the calculation gives a contact hyperfine field of size 25.5 T.", "At Ir2 the calculation gives a contact hyperfine field of zero.", "By Löwdin's projections in the DFT code, Ir1's d orbitals hold 8.22 electrons, and dxy + dx²−y² − (dxz + dyz)/2 − dz² is −0.20, with z along the axis of Vzz; Ir2's d orbitals hold 8.28 electrons, and dxy + dx²−y² − (dxz + dyz)/2 − dz² is +0.01, with z along the axis of Vzz. These counts move charge from anions to cations, so they compare only between sites with like neighbours, and to about 0.03 electron. A positive imbalance makes Vzz more positive, but uneven p orbitals, which aren't counted, often outweigh it.", "The isomer shift is against Ir metal, from the density at the nucleus by a straight line that is fitted to the measured shifts of 7 sites. So few sites make the known error itself unsure, and five of them are complex ions, which we calculated in salts of our own choice.", "The remaining notes are on the crystal's structure and ground state.", "The magnetic order is undecided, since the lowest states are too close to rank with confidence. DFT often gives a metal weak moments that the real one lacks, so this one's may not be real.", "Spin–orbit coupling takes the ground state's largest spin moment from 0.25 to 0.15 μB."]}, "run_times": {"this_property": ["r²SCAN single point with electric field gradients (20 atoms, 392 k-points, spin-polarised): 4.3 min on 16 vCPUs (Intel Xeon).", "r²SCAN single point with electric field gradients on a coarser k-mesh as a check (20 atoms, 192 k-points, spin-polarised): 5.9 min on 4 vCPUs (Intel Xeon).", "r²SCAN single point (20 atoms, 192 k-points, spin-polarised): 2.9 min on 16 vCPUs (Intel Xeon).", "Together these used 2.3 vCPU-hours."]}}